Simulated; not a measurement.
{"formula": "La6P2N", "space_group": "P2_1/c", "property": "plasma frequency and Fermi velocity", "method": {"name": "r²SCAN+rVV10", "program": "The DFT code and BoltzTraP2 26.3.1", "known_error": "In our tests on 28 metals, its plasma frequencies missed the measured ones by 13% in the median and were mostly too high, most of all in the magnets Fe and FeSn, at 1.7 and 2.6 times the measured."}, "notes": ["BoltzTraP2 interpolated the bands from 906 irreducible k-points. The sums over the Fermi surface are at 300 K, without spin–orbit coupling. The plasma frequency is Drude's, unscreened. All electrons are taken to have one mean free path λ, which isn't calculated. Correlations that make electrons heavier are left out.", "These are the figures of the magnetic order that is given, and can change much with that order.", "The remaining notes are on the crystal's structure and ground state.", "r²SCAN+rVV10 can give a metal moments that are too large, or that the real one lacks, and can choose the wrong order."], "caution": "The crystal's structure or ground state is in some doubt; see the notes after the results.", "structure": {"cell": {"a": 6.608, "b": 7.705, "c": 11.54, "beta": 122.87}, "sites": [["La", "4e", 0.1028, 0.0356, 0.244], ["La", "4e", 0.1965, 0.7032, 0.0565], ["La", "4e", 0.3852, 0.174, 0.0478], ["P", "4e", 0.3219, 0.118, 0.7524], ["N", "2a", 0, 0, 0]], "relaxed_in": "r²SCAN+rVV10", "starting_structure": "a calculated one from the Alexandria database"}, "values": {"plasma_frequency_eV": 1.5, "rms_fermi_velocity_1e5_m_per_s": 1.82, "resistivity_times_mean_free_path_1e-16_ohm_m2": 42.9, "lowest_plasma_frequency_eV": 1.35, "highest_plasma_frequency_eV": 1.62, "resistivity_times_mean_free_path_along_best_axis_1e-16_ohm_m2": 38.7, "resistivity_times_mean_free_path_along_worst_axis_1e-16_ohm_m2": 51.2, "spin_polarisation_of_current_percent": -12}, "ground_state": {"method": "r²SCAN+rVV10", "program": "dft", "energy_above_hull_meV_per_atom": 44, "magnetic_order": "ferromagnetic", "kind_of_order_is_decided_in_this_method": false}, "notes_on_the_results": {"notes": ["The plasma frequency is 1.62 eV at 12° from a, 1.53 along b and 1.35 at 12° from the normal to the ab plane, with a root mean square of 1.50.", "The resistivity times λ is 38.7 × 10⁻¹⁶ Ω m² at 10° from a, 40.5 along b and 51.2 at 10° from the normal to the ab plane, with a harmonic mean of 42.9.", "The mean plasma frequency is 1.00 eV for the majority spin and 1.13 eV for the minority spin, which add in squares. In these sums the two spins have 0.32 and 0.39 states per eV and atom, with root-mean-square velocities of 1.80 and 1.83 × 10⁵ m/s. With one relaxation time, the current's spin polarisation is 12%, in favour of the minority spin.", "The remaining notes are on the crystal's structure and ground state.", "The magnetic order is undecided, since no order with opposed spins was tried."]}, "run_times": {"this_property": ["r²SCAN+rVV10 single point with band energies, 8 runs (18 atoms, 180 k-points, spin-polarised): from 87 s (bands at 52 k-points) to 4.4 min (bands at 453 k-points) on 16 vCPUs, summing to 24 min.", "BoltzTraP2, band interpolation and Boltzmann transport, 4 runs (18 atoms): from 3 s (21 bands, 126 irreducible k-points) to 7 s (23 bands, 906 irreducible k-points) on 4 vCPUs (Intel Xeon), summing to 18 s.", "Together these used 6.3 vCPU-hours."]}}